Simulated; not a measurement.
{"formula": "MnNi6Ir", "space_group": "P4/mmm", "property": "magnetocrystalline anisotropy and orbital moments", "method": {"name": "r²SCAN with spin–orbit coupling, in the projected form, by second variation, summed by tetrahedra", "program": "dft", "known_error": "On 20 ferromagnetic metals in our tests, given their measured structures and orders, it had the measured easy direction for 16 and the anisotropy constant within a factor of two for 10, but another order can reverse its sign. r²SCAN has no unique form for spins that can tilt. On 60 random magnets with small cells, in the DFT code but with smearing, older PAW data and coarser k-meshes, the spin–orbit part in its multicollinear form, which we trust less, differed from the projected form's by a median of 21%, and had the other sign for 6. In the projected form, second variation came within 10% of self-consistent runs for 56 of the 58 of those that had both."}, "notes": ["The anisotropy field is 2K/M, the magnetic hardness is √(K/μ₀M²), and the bound on the energy product is for a coercivity as large as that field.", "With so heavy an element, second variation can be a third off a self-consistent result.", "The anisotropy is for 0 K, and includes the dipolar energy. We haven't tested the orbital moments against measurements.", "An element's sites are numbered as they come in the structure.", "The remaining notes are on the crystal's structure and ground state.", "The magnetic orders were compared without spin–orbit coupling, which is strong on Ir, and can change which is lowest.", "r²SCAN can give a metal moments that are too large, or that the real one lacks, and can choose the wrong order."], "values": {"anisotropy_constant_MJ_per_m3": 7.89, "anisotropy_energy_meV_per_magnetic_atom": 0.65, "easy_axis": "c", "direction_is_clear_of_the_k_point_error": true, "anisotropy_field_T": 16, "magnetic_hardness_parameter": 2.53, "bound_on_the_energy_product_kJ_per_m3": 308, "spin_magnetisation_T": 1.24, "orbital_moments_μB": {"spins along c": {"Mn": 0.012, "Ni1": 0.052, "Ni2": 0.053, "Ir": 0.23}, "spins along a": {"Mn": 0.02, "Ni1": 0.049, "Ni2": 0.044, "Ir": 0.232}}}, "structure": {"cell": {"a": 5.046, "c": 3.615}, "sites": [["Mn", "1a", 0, 0, 0], ["Ni", "2f", 0, 0.5, 0], ["Ni", "4k", 0.2512, 0.2512, 0.5], ["Ir", "1c", 0.5, 0.5, 0]], "relaxed_in": "r²SCAN", "starting_structure": "a calculated one from the Alexandria database"}, "ground_state": {"method": "r²SCAN", "program": "dft", "energy_above_hull_meV_per_atom": 31, "magnetic_order": "ferromagnetic"}, "notes_on_the_results": {"notes": ["Spin–orbit coupling is added to the collinear state by second variation. In r²SCAN the spin moments within atomic spheres are Mn 3.71, Ni1 0.91, Ni2 0.89, Ir 1.02 μB. The magnetic atoms are taken to be those of Mn, Ni1 and Ni2.", "The easy axis is c. Spins at right angles to it, along a, cost 0.65 meV per magnetic atom more, so K = 7.89 MJ/m³, to within about 0.85 from the k-points and how they are summed.", "In meV per magnetic atom, the energy along a less that along c is made of +0.51 from spin–orbit coupling in second variation with smearing, +0.14 from removing the smearing and +0.00 from the dipolar fields between the atoms (without a sample's shape). Half the change in each element's spin–orbit energy is Mn −0.01, Ni +0.15, Ir +0.36. That splits what two elements cause together equally between them, and would add up to the first part if second order were exact.", "Orbital moments are means over a site's atoms, projected on orthogonalised (Löwdin) atomic orbitals, in second variation, and positive where parallel to the atom's spin.", "The dipolar part is summed over the spin density of the run without spin–orbit coupling. It leaves out each atom's field on itself, taking an atom to be all the points that lie nearest to it.", "In its projected form, r²SCAN sees the spin density only along the direction that is being tested, so a tilt of the spins away from that direction has no exchange field.", "The finest k-mesh has 11,664 points. The directions' energies are summed on it by tetrahedra, which have no smearing but converge more slowly with the k-mesh. The density, the spin and orbital moments and the elements' shares have a Gaussian smearing of 0.1 eV. The PAW data and the cutoff, of 627 eV, are the defaults of the DFT code."]}, "run_times": {"this_property": ["r²SCAN single point (8 atoms, 432 k-points, spin-polarised): 57 s on 4 vCPUs (Intel Xeon).", "NumPy and SciPy, dipolar sum over the spin density: 9 s on 4 vCPUs (Intel Xeon).", "r²SCAN single point with force-theorem magnetic anisotropy, continued from the converged state, 2 runs (8 atoms, 432 k-points, spin-polarised): 5.2 min (3,456-point k-mesh for the non-self-consistent bands) and 12 min (11,664-point k-mesh for the non-self-consistent bands) on 4 vCPUs (Intel Xeon).", "Together these used 73 vCPU-minutes."]}}